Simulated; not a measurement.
{"formula": "NaLiSi2O5·2H2O", "space_group": "C2/c", "property": "phonon spectrum", "method": {"name": "harmonic phonons by finite displacements in r²SCAN", "program": "The DFT code for the forces and phonopy 4.13 for the interpolation, with our own scripts for the force constants and sums", "known_error": "In our tests of r²SCAN on insulators without moments, the highest optical frequency at Γ, without any longitudinal shift, was typically 1.3% from the measured one (91 crystals) and the entropy at 298 K 1.2% (62), with nine in ten within about 6 and 4%, but one soft polar mode was 30% too low."}, "notes": ["The force constants are from frozen waves at 6 distinct wavevectors, on a superlattice that is at least 10 Å across.", "The LO–TO splitting is from Born charges and ε∞ found by perturbation theory with r²SCAN.", "The optical frequencies at Γ are without the shift of the longitudinal modes.", "The sums over the modes are given whether or not the crystal survives to each temperature, and leave out anharmonicity and thermal expansion.", "An instability between the calculated wavevectors could be missed, as could a weak one to a uniform strain.", "The Debye temperature is that of a Debye spectrum with the same mean frequency, and can lie far from the usual one, which rests on the sound waves.", "The dispersion's lines are in the reciprocal axes of the conventional cell, and run from Γ up to the wave that doubles the primitive cell. A point with * is interpolated, which is least sure for the lowest branches, and can make a real mode imaginary. At ζ = 0 the longitudinal modes have their shift for that direction.", "Wavevectors q are in the reciprocal axes of the conventional cell.", "The remaining notes are on the crystal's structure and ground state.", "The gap in r²SCAN is typically 20 to 30% too narrow, by our tests."], "values": {"has_imaginary_modes": false, "highest_frequency_cm-1": 3644, "optical_frequencies_at_gamma_cm-1": [74, 86, 113, 122, 133, 134, 136, 137, 153, 158, 162, 164, 171, 174, 175, 180, 191, 197, 207, 212, 230, 241, 244, 262, 263, 278, 291, 299, 309, 324, 333, 339, 346, 367, 375, 390, 392, 411, 415, 429, 433, 460, 466, 487, 505, 511, 553, 567, 577, 608, 649, 651, 654, 662, 675, 682, 696, 699, 704, 704, 730, 743, 750, 760, 785, 958, 959, 961, 1004, 1009, 1012, 1058, 1072, 1170, 1199, 1644, 1660, 1673, 1679, 3494, 3494, 3501, 3512, 3597, 3598, 3608, 3612], "highest_longitudinal_frequency_at_gamma_cm-1": 3644, "frequencies_at_zone_boundary_cm-1": {"q = (1, 0, 0)": [52, 77, 83, 101, 102, 122, 125, 134, 135, 140, 148, 152, 158, 165, 170, 173, 178, 180, 191, 196, 197, 201, 209, 226, 241, 242, 263, 265, 269, 287, 298, 303, 307, 316, 335, 348, 371, 373, 384, 392, 401, 434, 434, 461, 472, 475, 482, 494, 505, 550, 573, 598, 635, 638, 641, 657, 673, 673, 689, 690, 694, 700, 728, 732, 737, 751, 760, 785, 958, 959, 959, 1002, 1011, 1063, 1065, 1075, 1167, 1228, 1649, 1656, 1673, 1681, 3493, 3494, 3502, 3513, 3596, 3598, 3607, 3636], "q = (1/2, 1/2, 1/2)": [61, 65, 86, 105, 110, 118, 120, 134, 136, 141, 152, 156, 159, 165, 167, 182, 183, 194, 198, 209, 225, 226, 233, 243, 243, 247, 251, 260, 278, 299, 310, 313, 318, 329, 336, 354, 373, 375, 386, 394, 412, 418, 431, 442, 449, 460, 475, 514, 521, 539, 563, 582, 599, 604, 646, 653, 680, 689, 691, 697, 706, 707, 709, 715, 731, 737, 786, 787, 983, 985, 1005, 1009, 1017, 1030, 1051, 1052, 1187, 1196, 1651, 1655, 1676, 1680, 3500, 3501, 3507, 3507, 3599, 3600, 3604, 3607], "q = (1/2, 1/2, 0)": [64, 75, 78, 90, 93, 106, 120, 131, 132, 139, 150, 155, 155, 167, 169, 172, 178, 182, 184, 187, 190, 210, 223, 232, 241, 251, 257, 263, 273, 277, 292, 300, 312, 330, 349, 349, 369, 378, 389, 390, 396, 421, 439, 441, 452, 462, 495, 510, 540, 560, 565, 586, 624, 638, 646, 660, 667, 673, 694, 697, 706, 711, 718, 718, 740, 744, 775, 776, 958, 959, 985, 986, 1018, 1040, 1073, 1082, 1187, 1208, 1644, 1663, 1673, 1682, 3496, 3500, 3503, 3511, 3597, 3599, 3614, 3619], "q = (0, 0, 1/2)": [84, 84, 102, 102, 109, 109, 119, 119, 134, 134, 160, 160, 163, 163, 165, 165, 185, 185, 196, 196, 209, 209, 231, 231, 249, 249, 267, 267, 298, 298, 314, 314, 320, 320, 360, 360, 373, 373, 374, 374, 413, 413, 434, 434, 456, 456, 518, 518, 520, 520, 570, 570, 600, 600, 648, 648, 675, 675, 702, 702, 708, 708, 717, 717, 732, 732, 789, 789, 983, 983, 1000, 1000, 1031, 1031, 1057, 1057, 1187, 1187, 1652, 1652, 1678, 1678, 3502, 3502, 3505, 3505, 3599, 3599, 3606, 3606], "q = (1, 0, 1/2)": [99, 99, 112, 112, 118, 118, 131, 131, 139, 139, 161, 161, 168, 168, 175, 175, 190, 190, 208, 208, 212, 212, 232, 232, 237, 237, 250, 250, 290, 290, 313, 313, 319, 319, 334, 334, 377, 377, 394, 394, 415, 415, 442, 442, 455, 455, 483, 483, 543, 543, 568, 568, 603, 603, 647, 647, 674, 674, 703, 703, 707, 707, 713, 713, 732, 732, 789, 789, 983, 983, 1009, 1009, 1018, 1018, 1055, 1055, 1193, 1193, 1653, 1653, 1677, 1677, 3502, 3502, 3506, 3506, 3598, 3598, 3607, 3607]}, "dispersion_cm-1": {"(ζ, 0, 0)": {"ζ = 0": [0, 0, 0, 74, 89, 115, 122, 133, 134, 136, 141, 153, 158, 162, 164, 174, 175, 176, 180, 191, 197, 207, 212, 230, 241, 245, 262, 263, 278, 291, 299, 313, 324, 333, 343, 346, 367, 375, 392, 395, 411, 415, 429, 459, 466, 468, 487, 509, 511, 553, 577, 596, 608, 649, 651, 654, 664, 675, 682, 696, 699, 704, 709, 730, 743, 750, 760, 785, 958, 959, 961, 1004, 1009, 1058, 1072, 1075, 1170, 1222, 1649, 1660, 1673, 1679, 3493, 3494, 3501, 3512, 3597, 3598, 3608, 3637], "ζ = 1/2*": [42, 46, 80, 89, 92, 122, 123, 130, 133, 138, 143, 148, 158, 162, 168, 173, 175, 179, 182, 188, 195, 205, 217, 231, 244, 244, 262, 264, 274, 295, 298, 299, 312, 335, 337, 348, 368, 376, 385, 394, 402, 426, 431, 461, 469, 471, 485, 501, 509, 552, 575, 597, 621, 639, 648, 661, 668, 673, 688, 690, 694, 703, 720, 730, 741, 751, 760, 785, 958, 959, 960, 1002, 1011, 1061, 1067, 1076, 1169, 1225, 1649, 1658, 1673, 1680, 3493, 3494, 3502, 3512, 3597, 3598, 3608, 3636], "ζ = 1": [52, 77, 83, 101, 102, 122, 125, 134, 135, 140, 148, 152, 158, 165, 170, 173, 178, 180, 191, 196, 197, 201, 209, 226, 241, 242, 263, 265, 269, 287, 298, 303, 307, 316, 335, 348, 371, 373, 384, 392, 401, 434, 434, 461, 472, 475, 482, 494, 505, 550, 573, 598, 635, 638, 641, 657, 673, 673, 689, 690, 694, 700, 728, 732, 737, 751, 760, 785, 958, 959, 959, 1002, 1011, 1063, 1065, 1075, 1167, 1228, 1649, 1656, 1673, 1681, 3493, 3494, 3502, 3513, 3596, 3598, 3607, 3636]}, "(0, ζ, 0)": {"ζ = 0": [0, 0, 0, 75, 86, 113, 122, 133, 134, 137, 143, 153, 158, 162, 164, 171, 174, 175, 184, 191, 197, 207, 212, 238, 243, 244, 262, 263, 281, 291, 299, 309, 327, 333, 339, 346, 368, 375, 390, 392, 411, 418, 429, 433, 460, 466, 496, 505, 553, 560, 567, 577, 608, 649, 651, 662, 671, 675, 682, 696, 699, 704, 709, 735, 743, 750, 772, 785, 958, 959, 968, 1004, 1012, 1058, 1070, 1072, 1196, 1199, 1644, 1660, 1673, 1684, 3494, 3501, 3509, 3512, 3597, 3606, 3608, 3612], "ζ = 1/2*": [67, 78, 88, 90, 106, 110, 117, 120, 130, 140, 141, 155, 156, 165, 167, 168, 175, 180, 184, 192, 196, 207, 218, 235, 240, 250, 254, 267, 273, 290, 298, 302, 308, 317, 349, 355, 364, 380, 383, 391, 396, 433, 435, 444, 446, 460, 495, 516, 531, 560, 564, 588, 629, 637, 642, 665, 666, 675, 694, 697, 701, 712, 718, 719, 740, 743, 774, 779, 959, 959, 981, 991, 1014, 1050, 1061, 1086, 1188, 1207, 1644, 1662, 1673, 1682, 3496, 3500, 3503, 3512, 3596, 3601, 3611, 3619], "ζ = 1": [52, 77, 83, 101, 102, 122, 125, 134, 135, 140, 148, 152, 158, 165, 170, 173, 178, 180, 191, 196, 197, 201, 209, 226, 241, 242, 263, 265, 269, 287, 298, 303, 307, 316, 335, 348, 371, 373, 384, 392, 401, 434, 434, 461, 472, 475, 482, 494, 505, 550, 573, 598, 635, 638, 641, 657, 673, 673, 689, 690, 694, 700, 728, 732, 737, 751, 760, 785, 958, 959, 959, 1002, 1011, 1063, 1065, 1075, 1167, 1228, 1649, 1656, 1673, 1681, 3493, 3494, 3502, 3513, 3596, 3598, 3607, 3636]}, "(0, 0, ζ)": {"ζ = 0": [0, 0, 0, 74, 88, 113, 122, 133, 134, 136, 141, 153, 158, 164, 164, 174, 174, 175, 180, 195, 197, 207, 212, 230, 241, 245, 262, 263, 278, 291, 299, 311, 324, 333, 340, 346, 367, 375, 392, 394, 411, 415, 429, 439, 466, 487, 493, 507, 511, 553, 577, 608, 612, 649, 651, 654, 669, 675, 682, 696, 699, 704, 714, 730, 743, 750, 760, 785, 958, 961, 1004, 1009, 1010, 1058, 1058, 1072, 1170, 1206, 1646, 1660, 1673, 1679, 3493, 3494, 3509, 3512, 3597, 3598, 3608, 3625], "ζ = 1/4*": [61, 64, 86, 88, 98, 106, 119, 125, 135, 138, 146, 152, 157, 165, 169, 173, 175, 185, 189, 197, 209, 214, 216, 230, 241, 250, 259, 274, 281, 294, 301, 315, 324, 328, 333, 351, 358, 376, 393, 399, 406, 416, 420, 443, 470, 484, 495, 501, 521, 547, 568, 588, 607, 620, 647, 648, 661, 685, 691, 695, 704, 708, 716, 723, 732, 762, 766, 790, 968, 976, 1000, 1007, 1014, 1050, 1054, 1067, 1174, 1201, 1648, 1657, 1675, 1679, 3496, 3498, 3508, 3509, 3597, 3600, 3605, 3619], "ζ = 1/2": [84, 84, 102, 102, 109, 109, 119, 119, 134, 134, 160, 160, 163, 163, 165, 165, 185, 185, 196, 196, 209, 209, 231, 231, 249, 249, 267, 267, 298, 298, 314, 314, 320, 320, 360, 360, 373, 373, 374, 374, 413, 413, 434, 434, 456, 456, 518, 518, 520, 520, 570, 570, 600, 600, 648, 648, 675, 675, 702, 702, 708, 708, 717, 717, 732, 732, 789, 789, 983, 983, 1000, 1000, 1031, 1031, 1057, 1057, 1187, 1187, 1652, 1652, 1678, 1678, 3502, 3502, 3505, 3505, 3599, 3599, 3606, 3606]}}, "density_of_states": {"bin_width_cm-1": 200, "percent_of_modes": [22, 22, 14, 18, 3, 7, 1, 0, 4, 0, 0, 0, 0, 0, 0, 0, 0, 6, 2]}, "mean_frequency_cm-1": 793, "mean_frequency_by_element_cm-1": {"Na": 176, "Li": 418, "H": 1707, "Si": 598, "O": 467}, "debye_temperature_of_the_mean_frequency_K": 1520, "widest_gap_cm-1": 1809, "branch_groups": [{"branches": 68, "range_cm-1": [0, 798], "kinetic_energy_percent": {"O": 50, "H": 19, "Si": 13}}, {"branches": 8, "range_cm-1": [958, 1086], "kinetic_energy_percent": {"O": 68, "Si": 31}}, {"branches": 2, "range_cm-1": [1167, 1231], "kinetic_energy_percent": {"O": 80, "Si": 20}}, {"branches": 2, "range_cm-1": [1644, 1663], "kinetic_energy_percent": {"H": 93}}, {"branches": 2, "range_cm-1": [1673, 1684], "kinetic_energy_percent": {"H": 94}}, {"branches": 4, "range_cm-1": [3493, 3513], "kinetic_energy_percent": {"H": 95}}, {"branches": 4, "range_cm-1": [3596, 3644], "kinetic_energy_percent": {"H": 93}}], "zero_point_energy_meV_per_atom": 147.4, "vibrational_free_energy_meV_per_atom": {"50 K": 147, "100 K": 146, "200 K": 140, "298 K": 128, "600 K": 63, "1000 K": -68}, "vibrational_entropy_J_per_K_mol_atoms": {"50 K": 0.8, "100 K": 3.3, "200 K": 9.1, "298 K": 14.2, "600 K": 26.2, "1000 K": 36.6}, "isochoric_heat_capacity_J_per_K_mol_atoms": {"50 K": 2.0, "100 K": 5.7, "200 K": 11.1, "298 K": 14.5, "600 K": 19.3, "1000 K": 21.6}, "isochoric_specific_heat_at_298_K_J_per_g_K": 1.08, "mean_on_site_force_constant_N_per_m": {"Na": 52, "Li": 77, "H": 274, "Si": 772, "O": 413}, "rms_displacement_along_one_axis_at_298_K_Å": {"Na": 0.132, "Li": 0.11, "H": 0.177, "Si": 0.075, "O": 0.111}, "rms_displacement_along_one_axis_at_0_K_Å": {"Na": 0.071, "Li": 0.081, "H": 0.142, "Si": 0.042, "O": 0.065}, "rms_displacement_by_axis_at_298_K_Å": {"Na": {"a": 0.138, "b": 0.129, "c": 0.126}, "Li": {"a": 0.103, "b": 0.123, "c": 0.101}, "H": {"a": 0.158, "b": 0.192, "c": 0.181}, "Si": {"a": 0.077, "b": 0.076, "c": 0.071}, "O": {"a": 0.105, "b": 0.117, "c": 0.109}}}, "structure": {"cell": {"a": 14.35, "b": 8.283, "c": 5.031, "beta": 97.24}, "sites": [["Na", "4e", 0, 0.6416, 0.25], ["Li", "4e", 0, 0.0079, 0.25], ["H", "8f", 0.0847, 0.3051, 0.2692], ["H", "8f", 0.1566, 0.3967, 0.4733], ["Si", "8f", 0.1862, 0.0977, 0.0606], ["O", "4c", 0.25, 0.25, 0], ["O", "8f", 0.0761, 0.1299, 0.0131], ["O", "8f", 0.0905, 0.3916, 0.4021], ["O", "8f", 0.2199, 0.0498, 0.3754]], "relaxed_in": "r²SCAN", "starting_structure": "a measured one from the Crystallography Open Database"}, "ground_state": {"method": "r²SCAN", "program": "dft", "energy_above_hull_meV_per_atom": 0, "magnetic_order": "none"}, "notes_on_the_results": {"notes": ["The zone's boundary is listed only where a wave doubles the cell. The softest mode there has 65% of its kinetic energy on O and 34% on Si, and moves the atoms mostly along b. O moves furthest."]}, "run_times": {"this_property": ["r²SCAN single point, 216 runs: from 9 s (30 atoms, 64 k-points) to 27 s (60 atoms, 32 k-points) on 16 vCPUs (AMD EPYC), summing to 66 min.", "r²SCAN DFPT permittivity and Born charges with their ground state (30 atoms, 36 k-points, further k-points of its own for the field's response): 19 s on 16 vCPUs (AMD EPYC).", "phonopy, phonon spectrum and thermal properties from given force constants (30 atoms): 18 s on 4 vCPUs (AMD EPYC).", "phonopy, phonon density of states from given force constants (30 atoms): 8 s on 4 vCPUs (AMD EPYC).", "phonopy, phonon dispersion from given force constants (30 atoms): 2 s on 4 vCPUs (AMD EPYC).", "Together these used 18 vCPU-hours."]}}